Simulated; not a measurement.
{"property": "binding energies and charge levels of a defect pair", "host": "bixbyite In₂O₃", "formula": "In2O3", "space_group": "Ia-3", "defect": "C on a site of O next to an interstitial F", "symbol": "C_O–F_i", "method": "The defects' values and the gaps are calculated by DFT, and not measured. The main ones are the hybrid HSE06's, with PBE0's and r²SCAN's beside them where those were obtained. The program is the DFT code, a plane-wave PAW code, at 420 eV, with one mean-value k-point in each supercell. In every functional the cell is held at r²SCAN's lattice, and the host's sites and the distances between them are r²SCAN's. At each charge r²SCAN relaxed many starts in the small cell (sites, bonds made or broken, spins and random moves), and the best of those in the main cell. HSE06 then relaxed the best few at the charges that might be stable, with further starts where a carrier might settle on one atom. PBE0, whose gap is wider, relaxed HSE06's lowest states again. Charged cells have Kumagai and Oba's correction (Phys. Rev. B 89, 195205), by our own code, with the static permittivity. Band edges are the perfect crystal's in the same functional, a hybrid's from a coarse mesh plus r²SCAN's change to a fine one, and they aren't shifted to the measured gap. As a check of the size, r²SCAN's lowest structures were relaxed again in the large cell. There is no spin–orbit coupling, dispersion term or vibrational energy. Each run's spin is collinear and fixed. Open shells with no net spin were tried only on dangling bonds in a covalent crystal, or where some moments had turned over by themselves. Holes on separate anions were mostly tried only with parallel spins, so their net spin is undecided.", "known_error": "Against 60 measured levels of pairs, most of them in Si and none a deep one in an oxide, this method's HSE06 missed by 0.09 eV on average and by at most 0.42, so close levels or spins may be in the wrong order, and 14 of the 60 came out metastable or at or beyond a band's edge. Against 18 measured binding energies HSE06 missed by 0.21 eV on average and by at most 0.74, nearly always binding too strongly. Other functionals' values weren't checked against measurements. Levels in wide-gap oxides and nitrides are probably less sure, since they move with the share of exact exchange. The large cell moved about 95% of r²SCAN's levels and bindings by 0.09 eV or less, though it tends to move a layered host's further. Searching 61 defects again, with three times the random moves, found a lower state in HSE06 for 5 of them, by 0.2 to 0.5 eV, and at 7 of 183 stable charges.", "definitions": "The two parts are nearest neighbours of their kinds of site, and an interstitial lies beside its partner or on an atom beside it. A binding energy is the separate parts' energy less the pair's, so it's positive where they attract. At a fixed charge the parts share it in the cheapest way that their counted states allow, which may leave a hole (h⁺) or an electron (e⁻) to the crystal. At a given Fermi level each has its own stable charge, and electrons come and go at that level. A neutral defect is the lowest of its neutral state and its charged ones with their carriers given to the crystal, at the band's edge or self-trapped. Each charge has the lowest sites, shape and spin that were found for it, so a level may join states on unlike sites. Levels are thermodynamic. Stable charges, structures and unlabelled values are HSE06's. A level at or just beyond an edge is of a localised state, and may lie inside the real gap, above all where HSE06's is too narrow. Another functional's values are for the same charges, from its own valence band, and may lie outside its own gap. They're left out where no such state was obtained in it, or its lowest isn't counted. A state isn't counted if a carrier has over 30% of its weight spread on the far half of the atoms, so shallow, hydrogen-like levels are missing, and such a donor or acceptor shows as charged across the gap. Nor is one in which the host breaks down at an extreme charge, by joining its anions with more holes than the parts bring or by further atoms leaving their sites, though most that have a milder charge's shape do count, as do most pairs with v_O at +2. Such states weren't searched in full. A state's energy is its cell's less the perfect cell's, with its electrons exchanged at the valence band's top and no reservoir for its atoms. Its nearest atoms are in Å from its middle. An atom's moment is the spin in its share of the cell, which can be a neighbour's dangling bond's. A small v is a vacancy.", "notes_with_values_in_HSE06_unless_they_name_another_method": ["Some of these results are doubtful; see the notes after them."], "band_gap_eV": {"HSE06": 2.6, "PBE0": 3.3, "r2SCAN": 1.66}, "binding_energies": {"at_fixed_charge": [{"reaction": "C_O(+4) + F_i(-1) → C_O–F_i(+3)", "binding_eV": {"HSE06": 1.27, "PBE0": 1.27, "r2SCAN": 1.27, "r2SCAN_in_the_large_cell": 1.31}}, {"reaction": "C_O(+4) + F_i(-1) + e⁻ → C_O–F_i(+2)", "binding_eV": {"HSE06": 1.63}}], "by_fermi_level_in_HSE06": [{"fermi_level": "the host's own trapped hole's", "reaction": "C_O(+6) + F_i(+1) + 4 e⁻ → C_O–F_i(+3)", "doubt": "Undecided, since in HSE06 it would move by +1.4 eV with the rearranged states that aren't counted.", "binding_eV": {"HSE06": -2.2}}, {"fermi_level": "mid-gap", "reaction": "C_O(+6) + F_i(-1) + 2 e⁻ → C_O–F_i(+3)", "binding_eV": {"HSE06": 1.19}}, {"fermi_level": "the conduction band's bottom", "reaction": "C_O(+2) + F_i(-1) → C_O–F_i(+2) + e⁻", "binding_eV": {"HSE06": 0.9}}], "between_neutral_defects_in_HSE06": {"binding_eV": {"HSE06": 2.51}, "with_their_carriers_in_the_crystal": ["C_O–F_i(+2)", "C_O(+2)"]}}, "stable_charges_in_HSE06": [3, 2], "charge_transition_levels": [{"transition": "(+3/+2)", "above_valence_band_eV": {"HSE06": 2.25, "PBE0": 2.63, "r2SCAN": 1.27, "r2SCAN_in_the_large_cell": 1.35}, "below_conduction_band_in_HSE06_eV": 0.35}], "levels_at_or_just_beyond_an_edge_in_HSE06": [{"transition": "(+2/0)", "above_valence_band_eV": {"HSE06": 2.92}, "below_conduction_band_in_HSE06_eV": -0.32}], "parts_alone": {"C_O": {"stable_charges_in_HSE06": [6, 4, 2], "charge_transition_levels": [{"transition": "(+6/+4)", "above_valence_band_eV": {"HSE06": 1.34, "PBE0": 1.72, "r2SCAN": 0.39, "r2SCAN_in_the_large_cell": 0.41}, "below_conduction_band_in_HSE06_eV": 1.26}, {"transition": "(+4/+2)", "above_valence_band_eV": {"HSE06": 2.24, "PBE0": 2.63, "r2SCAN": 1.45}, "below_conduction_band_in_HSE06_eV": 0.36}], "levels_of_metastable_charges_between": [{"transition": "(+6/+5)", "above_valence_band_eV": {"HSE06": 1.45, "PBE0": 1.84, "r2SCAN": 0.59, "r2SCAN_in_the_large_cell": 0.53}, "below_conduction_band_in_HSE06_eV": 1.16}, {"transition": "(+5/+4)", "above_valence_band_eV": {"HSE06": 1.24, "PBE0": 1.6, "r2SCAN": 0.19, "r2SCAN_in_the_large_cell": 0.3}, "below_conduction_band_in_HSE06_eV": 1.36}, {"transition": "(+3/+2)", "above_valence_band_eV": {"HSE06": 1.51, "r2SCAN": 0.74}, "below_conduction_band_in_HSE06_eV": 1.1}], "levels_at_or_just_beyond_an_edge_in_HSE06": [{"transition": "(+2/-1)", "above_valence_band_eV": {"HSE06": 2.73, "PBE0": 3.11, "r2SCAN": 1.87}, "below_conduction_band_in_HSE06_eV": -0.13, "below_conduction_band_in_PBE0_eV": 0.19}]}, "F_i": {"stable_charges_in_HSE06": [1, 0, -1], "charge_transition_levels": [{"transition": "(+1/0)", "above_valence_band_eV": {"HSE06": 0.24, "PBE0": 0.61}, "below_conduction_band_in_HSE06_eV": 2.36}, {"transition": "(0/-1)", "above_valence_band_eV": {"HSE06": 0.99, "PBE0": 1.37, "r2SCAN": 0.29, "r2SCAN_in_the_large_cell": 0.3}, "below_conduction_band_in_HSE06_eV": 1.61}]}}, "states": [{"method": "HSE06", "charge": 3, "stable_for_fermi_levels_eV": [0.0, 2.25], "net_spin_μB": 0, "structure": "One O lies between the sites, with 1 C at 1.26 Å, 2 O at 2.15 to 2.67 Å and 2 In at 2.23 to 2.35 Å. One C lies between the sites, with 2 O at 1.26 to 1.29 Å and 1 In at 2.16 Å. One F lies between the sites, with 4 In at 2.16 to 2.48 Å and 6 O at 2.47 to 2.63 Å. A 4-fold site of O is empty, 2.16 Å from the O, 1.74 Å from the C and 4.90 Å from the F. A 4-fold site of O is empty, 1.39 Å from the O, 2.58 Å from the C and 3.88 Å from the F. The two empty sites are 3.33 Å apart.", "energy_eV": {"HSE06": -494.062}, "of_which_Kumagai_Oba_correction_eV": 1.492, "nearest_atoms": ["O 0.61 -0.83 0.00", "C 1.49 -0.38 -0.77", "F -3.18 1.55 0.20", "O 1.51 -0.89 -1.95", "In -1.94 0.19 -0.93", "In 3.59 0.14 -0.82", "In -2.26 2.94 1.63", "In 0.29 0.15 1.98", "In -4.70 2.59 -1.18", "In 0.23 -2.74 -1.32", "In 2.98 2.38 1.80", "In 0.21 2.75 -0.63", "O -3.88 3.92 0.30", "O -3.39 0.99 -2.19", "In -4.65 0.16 1.62", "O -0.73 1.36 0.69", "O -3.10 -1.08 0.27", "In -2.39 -2.28 1.86", "O -3.25 1.41 2.73", "O -5.77 1.49 0.32", "O 1.75 3.60 0.64", "O -1.09 -1.35 -2.30", "O -1.06 -0.99 3.04", "O 4.40 1.60 0.40", "O 1.42 1.54 2.99", "O 1.19 -3.58 0.31"]}, {"method": "HSE06", "charge": 2, "stable_for_fermi_levels_eV": [2.25, 2.6], "net_spin_μB": 1, "structure": "One F lies 0.71 Å from a 4-fold site of O, with 1 C at 2.12 Å, 3 In at 2.14 to 2.37 Å and 3 O at 2.60 to 2.75 Å. One C lies between the sites, with 1 O at 1.21 Å and 2 In at 2.20 to 2.54 Å. Those two atoms are 2.12 Å apart. Of the host's other atoms, these have drawn apart: In–O from 2.23 to 2.93 Å. Its largest moments, in μB, are 0.48 on C and 0.23 on O.", "energy_eV": {"HSE06": -491.813}, "of_which_Kumagai_Oba_correction_eV": 0.691, "nearest_atoms": ["F -0.04 -1.05 -0.15", "C 0.04 1.05 0.15", "O -1.07 1.39 0.49", "In -0.58 -2.17 1.58", "In -0.47 0.47 -1.91", "In 1.68 -2.13 -1.09", "In 2.03 0.34 1.56", "O 0.87 -3.38 0.52", "O 0.88 1.83 2.60", "O -1.92 -3.04 0.08", "O 0.99 -0.74 -2.72", "In -0.55 3.28 1.74", "O -1.89 -1.08 -2.28", "O 0.85 2.17 -2.35", "O 0.78 -0.99 2.76", "O 0.77 3.99 0.12", "O 3.00 -0.98 0.08"], "next_state_found": {"method": "HSE06", "higher_by_eV": {"HSE06": 0.09}, "net_spin_μB": 1, "structure": "One F lies 0.89 Å from a 4-fold site of O, with 1 C at 2.07 Å, 3 In at 2.14 to 2.44 Å and 3 O at 2.52 to 2.69 Å. One C lies between the sites, with 1 O at 1.21 Å and 2 In at 2.22 to 2.45 Å. Those two atoms are 2.07 Å apart. Of the host's other atoms, these have drawn apart: In–O from 2.23 to 2.93 Å. Its largest moments, in μB, are 0.48 on C and 0.23 on O."}}, {"method": "HSE06", "charge": 1, "stable_for_fermi_levels_eV": null, "net_spin_μB": 0, "structure": "One F lies 0.93 Å from a 4-fold site of O, with 3 In at 2.09 to 2.42 Å, 1 C at 2.11 Å and 1 O at 2.47 Å. One C lies between the sites, with 1 O at 1.28 Å and 2 In at 2.10 to 2.32 Å. Those two atoms are 2.11 Å apart. Of the host's other atoms, these have drawn apart: In–O from 2.23 to 2.96 Å.", "energy_eV": {"HSE06": -489.196}, "of_which_Kumagai_Oba_correction_eV": 0.197}, {"method": "HSE06", "charge": 0, "stable_for_fermi_levels_eV": null, "net_spin_μB": 1, "structure": "One F lies between the sites, with 4 In at 2.20 to 2.40 Å and 6 O at 2.45 to 2.59 Å. One C lies between the sites, with 1 O at 1.39 Å and 3 In at 2.10 to 2.59 Å. A 4-fold site of O is empty, 3.94 Å from the F and 1.08 Å from the C. Those two atoms are 5.01 Å apart. Of the host's other atoms, these have drawn apart: In–O from 2.23 to 3.04 Å. Its largest moments, in μB, are 0.60 on C and 0.14 on O.", "energy_eV": {"HSE06": -485.967}, "of_which_Kumagai_Oba_correction_eV": 0}], "search": {"charges_tried": [-5, -4, -3, -2, -1, 0, 1, 2, 3, 4, 5], "r2SCAN_relaxations_in_the_small_cell": 733, "r2SCAN_relaxations_in_the_main_cell": 74, "HSE06_relaxations": 18}, "host_crystal": {"lattice": "relaxed in r²SCAN", "primitive_cell_Å": ["5.0785 5.0785 5.0785", "5.0785 -5.0785 -5.0785", "-5.0785 5.0785 -5.0785"], "atoms_Å": ["In 0.0000 0.0000 0.0000", "In 0.0000 5.0785 0.0000", "In 0.0000 0.0000 -5.0785", "In 5.0785 0.0000 0.0000", "In -2.1945 5.0785 -2.5393", "In 7.2731 0.0000 -2.5393", "In 2.1945 0.0000 -2.5393", "In 2.8840 5.0785 -2.5393", "In 2.5393 2.8840 0.0000", "In 2.5393 2.1945 -5.0785", "In 7.6178 2.1945 0.0000", "In -2.5393 2.8840 -5.0785", "In 0.0000 2.5393 -7.2731", "In 5.0785 2.5393 2.1945", "In 5.0785 2.5393 -2.8840", "In 0.0000 2.5393 -2.1945", "O 0.9685 1.4232 -3.7361", "O 4.1100 3.6553 -1.3424", "O -0.9685 3.6553 -3.7361", "O 6.0471 1.4232 -1.3424", "O 0.9685 8.7339 -1.3424", "O 4.1100 -3.6553 -3.7361", "O -0.9685 6.5017 -1.3424", "O 6.0471 -1.4232 -3.7361", "O 1.3424 6.0471 -3.6553", "O 3.7361 -0.9685 -1.4232", "O 1.3424 4.1100 -1.4232", "O 3.7361 0.9685 -3.6553", "O 3.7361 6.0471 3.6553", "O 1.3424 -0.9685 -8.7339", "O 3.7361 4.1100 1.4232", "O 1.3424 0.9685 -6.5017", "O 1.4232 6.4210 0.9685", "O 3.6553 -1.3424 -6.0471", "O 3.6553 6.4210 -0.9685", "O 1.4232 -1.3424 -4.1100", "O 3.6553 3.7361 -4.1100", "O 1.4232 1.3424 -0.9685", "O 1.4232 3.7361 -6.0471", "O 3.6553 1.3424 0.9685"], "static_permittivity_in_r2SCAN_xx_yy_zz": [10.5, 10.5, 10.5], "supercells": {"small": {"atoms": 80, "nearest_image_Å": 10.2}, "main": {"atoms": 160, "nearest_image_Å": 14.4, "matrix": [[-1, 1, 0], [-1, -1, -2], [-1, -2, -1]], "k_point": [-0.02, 0.52, -0.25]}, "large": {"atoms": 320, "nearest_image_Å": 17.6}}}, "notes_on_the_results": {"notes_with_values_in_HSE06_unless_they_name_another_method": ["C_O–F_i(+3) is metastable: in r²SCAN the same atoms are 2.11 eV lower as another defect, which isn't counted and wasn't itself searched. There: One C lies between the sites, with 2 O at 1.28 to 1.30 Å and 2 In at 2.23 to 2.59 Å. One F lies 0.40 Å from a 4-fold site of O, with 4 In at 2.17 to 2.48 Å, 3 O at 2.65 to 2.79 Å and 1 C at 2.72 Å. Those two atoms are 2.72 Å apart. Of the host's other atoms, these have drawn apart: In–O from 2.23 to 3.13 Å, In–O from 2.18 to 2.87 Å and In–O from 2.18 to 2.86 Å.", "C_O–F_i(+3) moves, in r²SCAN, by -0.21 eV in the large cell, so its energy isn't converged with the size.", "C_O–F_i(+2) is metastable: in r²SCAN the same atoms are 0.57 eV lower as another defect, which isn't counted and wasn't itself searched. There: One F lies on a 4-fold site of O, with 4 In at 2.29 to 2.38 Å, 1 C at 2.51 Å and 5 O at 2.55 to 2.80 Å. One C lies 0.56 Å from a 4-fold site of O, with 1 O at 1.20 Å and 2 In at 2.23 to 2.31 Å. One O lies between the sites, with 1 C at 1.20 Å, 2 In at 2.18 to 2.51 Å, 1 F at 2.55 Å and 3 O at 2.62 to 2.80 Å. Its largest moments, in μB, are 0.46 on C and 0.23 on O.", "C_O–F_i(+5) has a state in which atoms of the host have joined or left their sites, which isn't counted, whether the host or a guest holds the further holes. It would lie under the less positive charges for a Fermi level below 0.80 eV.", "C_O(+6) moves, in r²SCAN, by -0.20 eV in the large cell, so its energy isn't converged with the size.", "C_O(+6) has a charge correction of 5.0 eV, so its energy is less sure.", "C_O(+6) fits a point charge poorly, so its correction may be off by 0.3 eV, by a rough estimate.", "C_O(+4) has a state in which atoms of the host have joined or left their sites, which isn't counted, whether the host or a guest holds the further holes. It would lie under the less positive charges for a Fermi level below 2.35 eV. The state that is given lies 0.23 eV above it.", "F_i(+1) is metastable: in r²SCAN the same atoms are 1.06 eV lower as another defect, which isn't counted and wasn't itself searched. There: One O lies between the sites, with 1 O at 1.49 Å and 2 In at 2.11 to 2.16 Å. One F lies on a 4-fold site of O, with 4 In at 2.28 to 2.37 Å and 6 O at 2.54 to 2.93 Å. Those two atoms are 2.54 Å apart. Of the host's other atoms, these have drawn apart: O–In from 2.21 to 2.96 Å.", "In r²SCAN, at some Fermi levels, the atoms of F_i are lower as another defect of charge +1, which isn't counted. There: One O lies between the sites, with 1 O at 1.49 Å and 2 In at 2.11 to 2.16 Å. One F lies on a 4-fold site of O, with 4 In at 2.28 to 2.37 Å and 6 O at 2.54 to 2.93 Å. Those two atoms are 2.54 Å apart. Of the host's other atoms, these have drawn apart: O–In from 2.21 to 2.96 Å.", "In HSE06 the host traps a hole by itself, 0.11 eV from the band's edge, so a further one that a defect holds no more than 0.05 eV deeper isn't counted."]}, "run_times": ["search of many r²SCAN relaxations, four at a time, in the small cell, 15 runs (80 to 81 atoms): 811 to 3,335 s each on 16 vCPUs (AMD EPYC).", "r²SCAN relaxation, in the main cell, 75 runs: 64 to 942 s each on 8 vCPUs (AMD EPYC, Intel Xeon).", "HSE06 band edges, in the primitive cell (40 atoms): 15 s on 32 vCPUs (AMD EPYC).", "r²SCAN band edges, in the primitive cell, 2 runs (40 atoms): 7 to 12 s each on 32 vCPUs (AMD EPYC).", "HSE06 relaxation, in the main cell, 19 runs: 6 to 32 s each on one H100.", "r²SCAN relaxation, in the large cell: 54 s on 32 vCPUs (AMD EPYC).", "r²SCAN relaxation, in the large cell, 4 runs: 7 to 17 s each on one H100.", "PBE0 relaxation, in the main cell, 5 runs: 7 to 11 s each on one H100.", "PBE0 band edges, in the primitive cell (40 atoms): 12 s on 32 vCPUs (AMD EPYC)."]}